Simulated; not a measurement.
{"formula": "CeNbN3", "space_group": "P2_1/m", "property": "refractive index and optical absorption", "method": {"name": "r²SCAN by independent particles, moved to HSE06's gap, without excitons, local fields, phonons or spin–orbit coupling", "program": "dft", "known_error": "In our tests on 54 crystals with direct gaps over 1.2 eV, it missed the refractive index measured below the gap by 3% on average, while Abbe numbers were about a quarter too high, and absorption near the edge was often only half the measured."}, "notes": ["r²SCAN misplaces the f levels of Ce, so the transitions from or to them are unreliable.", "The onsets share the error of HSE06's gap. In our three tests on gaps that end in an empty f level, HSE06 without spin–orbit coupling lay 0 to 1.1 eV above the measured optical gap.", "The remaining notes are on the crystal's structure and ground state.", "The gap in r²SCAN is typically 20 to 30% too narrow, by our tests."], "caution": "Some of these results are doubtful; see the notes after them.", "values": {"refractive_index_at_long_wavelengths": 2.96, "electronic_permittivity": 8.74, "refractive_index_at_589_nm": 3.67, "refractive_index_at_589_nm_by_polarisation": {"at 43° from a": 3.45, "at 28° from c": 3.7, "along b": 3.86}, "birefringence_at_long_wavelengths": 0.162, "birefringence_at_589_nm": 0.412, "abbe_number": null, "onset_of_direct_absorption_at_1_per_μm_eV": 2.19, "onset_above_band_gap_eV": 0.1, "onset_of_direct_absorption_at_10_per_μm_eV": 2.32, "direct_absorption_at_589_nm_per_μm": 0, "efficiency_of_an_ideal_solar_cell_0.5_μm_thick_by_direct_absorption_percent": 18.1}, "structure": {"cell": {"a": 5.557, "b": 3.806, "c": 7.649, "beta": 105.45}, "sites": [["Ce", "2e", 0.2155, 0.25, 0.3733], ["Nb", "2e", 0.4148, 0.25, 0.8289], ["N", "2e", 0.0876, 0.25, 0.6753], ["N", "2e", 0.4363, 0.25, 0.1131], ["N", "2e", 0.5675, 0.25, 0.6249]], "relaxed_in": "r²SCAN", "starting_structure": "a calculated one, made by putting other elements into a structure from the Materials Project or the Crystallography Open Database and relaxing it with the learned potential PET-OMat"}, "ground_state": {"method": "r²SCAN", "program": "dft", "energy_above_hull_meV_per_atom": 30, "magnetic_order": "none"}, "notes_on_the_results": {"notes": ["Every transition is moved up by 0.77 eV, which makes the least direct gap 2.14 eV, as in HSE06. The band gap in HSE06 is 2.10 eV, and without phonons nothing is absorbed between the two.", "The transition across r²SCAN's least direct gap, at Γ, is weak: its Kane energy 2|p|²/m is 0.22 eV, as a mean over polarisations. The first transition at that point whose mean Kane energy is 1 eV or more lies 3.04 eV higher.", "Some polarisation reaches 1 per μm at 2.15 eV, and at 2.24 eV all of them do, a spread of 0.09 eV. The first polarisation lies along b and the last at 44° from a, 90° apart.", "Up to 9 eV, the mean ε₂, smoothed by 0.1 eV, has peaks of 12 at 2.6 eV and 7.7 at 6.7 eV.", "The mean index rises by 0.6301 from 656 to 486 nm, for an Abbe number of 4.3, which doesn't count, since the crystal absorbs at or near those wavelengths.", "Sunlight (AM1.5G) offers 12.5 mA/cm² above the band gap of 2.10 eV, of which a film 500 nm thick on a mirror, with no reflection at its front, absorbs 10.9. With only the radiative loss of a perfect absorber with that gap, a film's efficiency would be 18.1%.", "Spin–orbit coupling, which is left out, narrows the band gap by 0.05 eV, and may move the onsets by as much. The absorption at 589 nm could then be much stronger.", "The remaining notes are on the crystal's structure and ground state.", "The crystal lies 30 meV per atom above another structure of this formula, one from our own calculations in space group Pnma."]}, "run_times": {"this_property": ["HSE06 single point with band energies (10 atoms, 96 k-points, bands at 8 k-points): 60 s on 16 vCPUs (Intel Xeon 6975P-C).", "r²SCAN single point with independent-particle optics (10 atoms, 100 k-points, 50-point k-mesh for the optics, 107 bands, k·p interpolation between the k-points): 40 s on 4 vCPUs (AMD EPYC).", "r²SCAN single point with independent-particle optics (10 atoms, 100 k-points, 1 k-point for the optics, 48 empty bands): 15 s on 4 vCPUs (AMD EPYC).", "Together these used 20 vCPU-minutes."]}}